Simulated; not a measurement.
{"formula": "Sc6SbAs3S2", "space_group": "C2/m", "property": "optical response and colour of a metal", "method": {"name": "r²SCAN", "program": "dft", "known_error": "In our tests on 21 metals, its reflectance near 633 nm missed the measured one by 4 percentage points in the median, but by 19 to 28 in copper, TiN and AuAl₂, and in an earlier test by 38 in VN."}, "notes": ["The spectrum is that of independent particles, without local fields or spin–orbit coupling. The free electrons' damping isn't calculated, but taken as 0.1 eV. The transitions between bands are smeared by 0.1 eV, and their lifetimes, which would smooth peaks and dips, are left out.", "A reflectance is a flat surface's at normal incidence, and the colour is that of its mirror reflection in daylight. They and ε are means over polarisations. The film is free-standing and has that mean ε, and the sunlight is AM1.5G. The sphere is far smaller than the wavelength, and a value for a range is a mean over photon energy.", "The lowest plasmon is taken as the first energy at which ε₁ rises through zero with an ε₂ under 2, or under 5 if that zero is sharp. The strongest peak of energy loss can lie far higher. Over 8 eV ε₁ often grazes zero, so the plasmon can be many eV wide, and another zero could have counted. Its energy hasn't been tested against measurement."], "structure": {"cell": {"a": 16.829, "b": 3.863, "c": 7.754, "beta": 103.28}, "sites": [["Sc", "4i", 0.1677, 0, 0.5849], ["Sc", "4i", 0.1736, 0, 0.0867], ["Sc", "4i", 0.4979, 0, 0.7336], ["Sb", "2a", 0, 0, 0], ["As", "2c", 0, 0, 0.5], ["As", "4i", 0.3351, 0, 0.1689], ["S", "4i", 0.3304, 0, 0.662]], "relaxed_in": "r²SCAN", "starting_structure": "a calculated one from the Alexandria database"}, "values": {"unscreened_plasma_energy_of_free_electrons_eV": 3.96, "least_unscreened_plasma_energy_over_polarisations_eV": 3.85, "polarisation_of_plasmon_and_onset": "none, as they are those of the mean ε", "lowest_plasmon_eV": 17.74, "interband_onset_eV": null, "reflectance_percent": {"450 nm": 37, "550 nm": 34, "633 nm": 32, "650 nm": 32}, "permittivity_at_633_nm": {"ε1": 6.8, "ε2": 8.0}, "interband_ε2": {"0.5 eV": 6.4, "0.75 eV": 3.9, "1 eV": 4.5, "1.25 eV": 5.8, "1.5 eV": 6.7, "2 eV": 7.8, "3 eV": 10, "5 eV": 8.4}, "colour_CIELAB": {"L*": 65, "a*": 0, "b*": -4, "C*": 4}, "sunlight_absorbed_by_an_opaque_piece_percent": 60, "daylight_through_a_10_nm_film_percent": 43, "width_of_hyperbolic_range_eV": 0.0, "absorption_of_a_small_sphere_in_water_um2_per_um3": {"400 to 700 nm": 13, "700 to 1350 nm": 11}, "mean_interband_ε2_from_800_to_2500_nm": 5.1}, "ground_state": {"method": "r²SCAN", "program": "dft", "energy_above_hull_meV_per_atom": 38, "magnetic_order": "none"}, "notes_on_the_results": {"notes": ["The free electrons' plasma energy is 3.96 eV (4.0 along b, 4.0 at 24° from a and 3.8 at 11° from c). The mean ε₁ first rises through zero at 1.10 eV, but with an ε₂ of 6.4 that is too damped to count as a plasmon. The lowest zero that is sharp, or has little loss, is the plasmon at 17.74 eV.", "Up to 8 eV, the mean ε₂ of the transitions between bands has a local peak of 11 at 2.9 eV. It is already over 1 at 0.3 eV, the lowest energy that is looked at, so no onset is given. A clear window, in which it stays under 1 just above the plasmon, is looked for only where the plasmon lies under 5 eV.", "Between 0.5 and 5 eV, a small sphere of it in water absorbs with its most prominent peak at 1.00 eV, where its cross-section for each volume is 18 μm² per μm³ and ε is −3.8 + 4.2i for the polarisation that absorbs most. By 5 eV that cross-section has risen further, to 49. The sphere's plasmon needs ε₁ near −3.5 and a small ε₂.", "From 5.24 eV to 6.75 eV, ε₁ is negative for one polarisation and positive for another, and that is the widest of several such stretches. But to count as hyperbolic it has to be larger in size than ε₂ in both, and no such range is 0.05 eV wide. Within that stretch it comes nearest at 5.68 eV, where ε is −0.62 + 7.1i at 43° from a and 0.64 + 6.2i at 30° from c."]}, "run_times": {"this_property": ["r²SCAN single point with independent-particle optics (12 atoms, 288 k-points, 144-point k-mesh for the optics, 172 bands, k·p interpolation between the k-points): 63 s on 16 vCPUs (AMD EPYC)."]}}